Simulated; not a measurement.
{"formula": "NaTi4O8", "space_group": "P-1", "property": "relaxed structure and formation energy", "method": {"name": "r²SCAN+U (U = 1.4 eV on Ti)", "program": "dft", "known_error": "On oxides and halides with a U in our tests, it missed measured formation enthalpies by 0.03 eV per atom and volumes by 1% on average. Its competing phases and elements may have used any of our builds. Put on one zero, their energies agreed within 0.13 meV per atom in nine of ten, but about one magnetic run in fifty ended in another state."}, "notes": ["A learned potential took the relaxation's first steps, and DFT finished it. No distortion of lower symmetry was looked for, except any that an order of spins or orbitals brings, so the crystal may be unstable against one.", "The hull is built from a list of measured and predicted phases of these elements, in the same method. Most of those were relaxed by a learned potential and then loosely by DFT, which in a few left the potential's cell as it was.", "The energies of the metals with a U, and of O₂, F₂ and Cl₂, each have a shift that is fitted to measured formation enthalpies.", "A label such as Na1 counts that element's sites, in the structure's order.", "The formation energy is relative to bcc Na, Ti's fitted energy and O₂'s fitted energy.", "In our tests on six oxides and oxyhalides of Ti or V with one d electron, the gap in r²SCAN with a U was 0.1 to 0.7 eV too narrow in three, but about 0.8 too wide in the three whose measured gaps are only 0.1 to 0.2 eV.", "r²SCAN+U can choose the wrong magnetic order, or give one to a crystal that really has none.", "A U can give moments to a compound with one d electron that really has none, as it does the metal SrVO₃, and VO₂, whose ions really pair.", "With a U, an order of the d orbitals can distort a crystal far more than it really does."], "caution": "Some of these results are doubtful; see the notes after them.", "structure": {"cell": {"a": 6.477, "b": 8.444, "c": 11.439, "alpha": 100.64, "beta": 99.04, "gamma": 102.16}, "sites": [["Na", "1a", 0, 0, 0], ["Na", "1g", 0, 0.5, 0.5], ["Na", "2i", 0.0024, 0.2511, 0.7518], ["Ti", "2i", 0.2882, 0.8784, 0.5274], ["Ti", "2i", 0.2887, 0.6328, 0.7773], ["Ti", "2i", 0.2913, 0.1277, 0.2782], ["Ti", "2i", 0.2931, 0.3813, 0.0295], ["Ti", "2i", 0.2973, 0.7452, 0.0465], ["Ti", "2i", 0.2988, 0.4979, 0.2967], ["Ti", "2i", 0.3034, 0.9994, 0.8001], ["Ti", "2i", 0.3039, 0.2509, 0.5499], ["O", "2i", 0.0014, 0.718, 0.0313], ["O", "2i", 0.0032, 0.4695, 0.2834], ["O", "2i", 0.0071, 0.7837, 0.4705], ["O", "2i", 0.0085, 0.0363, 0.2236], ["O", "2i", 0.2855, 0.0807, 0.6456], ["O", "2i", 0.2902, 0.3287, 0.4002], ["O", "2i", 0.2929, 0.842, 0.9029], ["O", "2i", 0.297, 0.5896, 0.156], ["O", "2i", 0.3472, 0.0435, 0.4272], ["O", "2i", 0.3484, 0.8006, 0.6732], ["O", "2i", 0.3507, 0.2946, 0.1839], ["O", "2i", 0.3569, 0.5571, 0.9329], ["O", "2i", 0.3617, 0.1943, 0.9131], ["O", "2i", 0.3644, 0.4447, 0.6649], ["O", "2i", 0.369, 0.6992, 0.4202], ["O", "2i", 0.3689, 0.9499, 0.1712]], "relaxed_in": "r²SCAN+U (U = 1.4 eV on Ti)", "before_relaxation": {"source": "a guess, made by putting other elements into another crystal's structure, and relaxing or resizing it with learned potentials", "space_group": "C2/m", "cell": {"a": 12.187, "b": 3.845, "c": 6.472, "beta": 107.13}, "sites": [["Na", "2a", 0, 0, 0], ["Ti", "4i", 0.2963, 0, 0.7104], ["Ti", "4i", 0.3972, 0, 0.3031], ["O", "4i", 0.1314, 0, 0.704], ["O", "4i", 0.2336, 0, 0.3447], ["O", "4i", 0.3682, 0, 0.9956], ["O", "4i", 0.4411, 0, 0.6379]]}}, "values": {"formation_energy_eV_per_atom": -3.154, "energy_above_hull_meV_per_atom": 0, "band_gap_eV": 0.43, "gap_is_direct": false, "least_direct_gap_eV": 0.45, "density_g_per_cm3": 3.87, "volume_Å3_per_atom": 11.32, "magnetic_order": "ferromagnetic", "kind_of_order_is_decided_in_this_method": true, "net_moment_μB_per_formula_unit": 1.0, "dimensions_of_bonding": 3, "is_polar": false, "nearest_neighbours_Å": {"Ti–O": 1.79, "Na–O": 2.45}, "neighbours": {"Na1": "12 O at 2.47 to 3.16 Å", "Na2 and Na3": "12 O (4 at 2.45 to 2.49 and 8 at 2.81 to 3.20 Å)", "Ti1 and Ti3": "6 O (5 at 1.79 to 1.99 and 1 at 2.24 to 2.26 Å) [TiO₆ octahedron, uneven bonds, angles 77 to 103°]", "Ti2 and Ti4": "6 O at 1.87 to 2.24 Å [TiO₆ octahedron, uneven bonds, angles 77 to 105°]", "Ti5, Ti6, Ti7 and Ti8": "6 O at 1.82 to 2.13 Å [TiO₆ octahedron, uneven bonds, angles 77 to 110°]", "O1, O2, O3 and O4": "2 Ti at 1.79 to 1.95 Å (157 to 162° apart) and 2 Na at 2.45 to 2.51 Å", "O5, O6, O7 and O8": "3 Ti at 1.91 to 2.05 Å and 1 Na at 2.79 to 2.85 Å", "O9, O10 and O11": "4 Ti at 1.92 to 2.26 Å and 1 Na at 3.13 to 3.16 Å", "O12": "4 Ti (1 at 2.00, 2 at 2.02 and 1 at 2.17 Å) and 1 Na at 3.20 Å", "O13 and O14": "3 Ti (1 at 1.82 to 1.83 and 2 at 2.04 to 2.11 Å) and 2 Na at 2.91 to 2.98 Å", "O15 and O16": "3 Ti at 1.92 to 2.03 Å and 2 Na at 2.99 to 3.01 Å"}, "shortest_distances_of_other_pairs_Å": {"Ti–Ti": 3.02, "Na–Ti": 3.23, "Na–Na": 3.84}, "lowest_mixture_of_other_formulas": [{"formula": "NaTi2O4", "space_group": "P2_1/c", "share_of_atoms": 0.538, "formation_energy_eV_per_atom": -3.023, "structure_is_from": "the Materials Project"}, {"formula": "TiO2", "space_group": "I4_1/amd", "share_of_atoms": 0.462, "formation_energy_eV_per_atom": -3.301, "structure_is_from": "the Materials Project"}], "energy_above_that_mixture_meV_per_atom": -2}, "notes_on_the_results": {"notes": ["The crystal's relaxation began in space group C2/m with 13 atoms in the primitive cell, and didn't keep that symmetry.", "Through its 12 O, each Na shares faces with 2 Na and 8 Ti, and corners with 10 Ti. Through its 6 O, each Ti shares faces with 2 Na, edges with 4 to 5 Ti, and corners with 2 to 3 Na and 4 Ti (Ti–O–Ti 148 to 163°).", "The TiO₂ in the mixture lies 8 meV per atom below its usual form, which is in space group P4_2/mnm (COD 9001681).", "Another structure of this formula, one built by analogy with a form of NaFeTi₃O₈, in space group C2/m, lies 3 meV per atom above the crystal, which counts as a tie, and has nearly the same volume.", "Occupations of the d shells' natural orbitals, out of 1 for each spin, with U = 1.4 eV on Ti: Ti4, majority 0.84, 0.24, 0.21, 0.14, 0.13 and minority 0.22, 0.20, 0.12 × 2, 0.08; Ti1, majority 0.29, 0.28, 0.21, 0.18, 0.17 and minority 0.28 × 2, 0.19, 0.18, 0.14; Ti2, majority 0.86, 0.24, 0.21, 0.14, 0.13 and minority 0.22, 0.20, 0.13, 0.12, 0.08; Ti3, majority 0.29, 0.28, 0.21, 0.18, 0.17 and minority 0.29, 0.27, 0.19, 0.18, 0.14. Other sites are left out.", "The electrons with a U may settle in several states, and this is the lowest that a search found in this cell. The orbitals with a U have less symmetry than the starting structure, and the atoms were free to follow.", "The band gap is indirect, from Γ to a point near k = (−0.37, 0.31, 0.33). Both edges of the gap belong to the majority spin. The least direct gap within one spin lies at a point near k = (0.32, −0.01, 0.03). Here k is in the reciprocal axes of the conventional cell."]}, "run_times": {"relaxation_and_ground_state": ["The learned potential PET-MAD, first guess at the structure, which DFT may not use (13 atoms): 10 s on 4 vCPUs (Intel Xeon).", "r²SCAN+U single point, 3 runs (13 atoms): from 17 s to 26 s (both of those: 72 k-points, spin-polarised) on 4 vCPUs (Intel Xeon), summing to 62 s.", "r²SCAN+U single point, 17 runs: from 7 s (13 atoms, 288 k-points, spin-polarised, light settings) to 7.3 min (52 atoms, 160 k-points, spin-polarised) on 16 vCPUs, summing to 16 min.", "r²SCAN+U search for the lowest filling of the orbitals (13 atoms, 16 k-points, spin-polarised, light settings): 82 s on 4 vCPUs (Intel Xeon).", "r²SCAN+U search for the lowest filling of the orbitals (52 atoms, 6 k-points, spin-polarised, light settings): 65 s on 16 vCPUs (Intel Xeon).", "r²SCAN+U relaxation, 4 runs: from 19 s (13 atoms, 270 k-points, spin-polarised, 9 steps) to 20 min (52 atoms, 72 k-points, spin-polarised, 17 steps) on 16 vCPUs, summing to 23 min.", "r²SCAN+U single point, 3 runs (spin-polarised, light settings): from 12 s (13 atoms, 200 k-points) to 21 s (26 atoms, 120 k-points) on 16 vCPUs, summing to 49 s.", "r²SCAN+U single point with band energies, 3 runs (52 atoms, 160 k-points, spin-polarised): from 4.2 min (bands at 15 k-points) to 6.3 min (bands at 157 k-points) on 16 vCPUs (Intel Xeon), summing to 15 min.", "Together these used 15 vCPU-hours."]}}